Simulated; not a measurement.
{"formula": "YI2Cl", "space_group": "C2/m", "property": "refractive index and optical absorption", "method": {"name": "r²SCAN+rVV10 by independent particles, moved to HSE06's gap, without excitons, local fields, phonons or spin–orbit coupling", "program": "dft", "known_error": "In our tests on 54 crystals with direct gaps over 1.2 eV, it missed the refractive index measured below the gap by 3% on average, while Abbe numbers were about a quarter too high, and absorption near the edge was often only half the measured."}, "notes": ["Local fields would lower the index and the absorption most for light polarised perpendicular to its layers. In our tests on four layered semiconductors, that index less the one within the layers was 0.2 to 0.6 too high, so a large birefringence may be half the real one, and a small one many times too small or of the wrong sign. If p, d or f levels of I form a band edge, spin–orbit coupling mixes them, which can brighten a weak or forbidden transition, though not one that parity forbids, and can shrink the spread between polarisations.", "The onsets share the error of HSE06's gap. In our tests on 150 semiconductors to which it gave 1 to 4 eV, HSE06 missed the measured gap by 0.3 eV on average, and was up to about 1 eV too narrow in ionic ones.", "Coordinates of k are in the reciprocal axes of the conventional cell.", "The remaining notes are on the crystal's structure and ground state.", "The gap of a halide in r²SCAN+rVV10 is typically 25 to 35% too narrow, by our tests.", "With spin–orbit coupling a gap in r²SCAN+rVV10 is usually too narrow, so it needn't be nearer the real one than the gap without."], "caution": "Some of these results are doubtful; see the notes after them.", "structure": {"cell": {"a": 7.493, "b": 12.345, "c": 7.291, "beta": 108.68}, "sites": [["Y", "4g", 0, 0.1608, 0], ["I", "8j", 0.2491, 0.1687, 0.7462], ["Cl", "4i", 0.1931, 0, 0.2131]], "relaxed_in": "r²SCAN+rVV10", "starting_structure": "a calculated one from the Open Quantum Materials Database"}, "values": {"refractive_index_at_long_wavelengths": 1.94, "electronic_permittivity": 3.78, "refractive_index_at_589_nm": 2.01, "refractive_index_at_589_nm_by_polarisation": {"at 46° from c": 1.97, "along b": 1.99, "at 28° from a": 2.08}, "birefringence_at_long_wavelengths": 0.095, "birefringence_at_589_nm": 0.115, "abbe_number": 19, "onset_of_direct_absorption_at_1_per_μm_eV": 4.1, "onset_above_band_gap_eV": 0.35, "onset_of_direct_absorption_at_10_per_μm_eV": 4.31, "direct_absorption_at_589_nm_per_μm": 0, "efficiency_of_an_ideal_solar_cell_0.5_μm_thick_by_direct_absorption_percent": 0.0}, "ground_state": {"method": "r²SCAN+rVV10", "program": "dft", "energy_above_hull_meV_per_atom": 26, "magnetic_order": "none"}, "notes_on_the_results": {"notes": ["Every transition is moved up by 0.63 eV, which makes the least direct gap 3.88 eV, as in HSE06. The band gap in HSE06 is 3.76 eV, and without phonons nothing is absorbed between the two.", "The transition across r²SCAN+rVV10's least direct gap, at the zone-boundary point k = (0, 1, 0), is forbidden or nearly so: its Kane energy 2|p|²/m is under 0.01 eV. The first transition at that point whose mean Kane energy is 1 eV or more lies 0.85 eV higher.", "Some polarisation reaches 1 per μm at 4.07 eV, and at 4.28 eV all of them do, a spread of 0.21 eV. The first polarisation lies at 25° from c and the last along b, 90° apart.", "Up to 11 eV, the mean ε₂, smoothed by 0.1 eV, has peaks of 4.4 at 5.0 eV, 4.9 at 7.2 eV and 5.0 at 8.4 eV.", "Spin–orbit coupling, which is left out, narrows the least direct gap by 0.16 eV, and may move the onsets by as much."]}, "run_times": {"this_property": ["HSE06 single point with band energies (8 atoms, 3×3×3 k-mesh, bands at 5 k-points): 10 s on 16 vCPUs (AMD EPYC).", "r²SCAN+rVV10 single point with independent-particle optics (8 atoms, 60 k-points, 30-point k-mesh for the optics, 116 bands, k·p interpolation between the k-points): 2.1 min on 4 vCPUs (Intel Xeon).", "r²SCAN+rVV10 single point with independent-particle optics (8 atoms, 60 k-points, 1 k-point for the optics, 32 empty bands): 32 s on 4 vCPUs (Intel Xeon).", "Together these used 13 vCPU-minutes."]}}